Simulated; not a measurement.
{"formula": "Pr3TaO7", "space_group": "Cmcm", "property": "elastic stiffness", "method": {"name": "r²SCAN, from the stresses under strains of about 1% with the atoms relaxed, at 0 K", "program": "our DFT code", "known_error": "In our tests of r²SCAN on semiconductors and insulators without moments, the bulk modulus was typically 6% from the measured one (167 crystals), and the shear modulus 4%, mostly too high (57)."}, "notes": ["The constants are the independent ones, in Voigt's notation, with x along a and y in the plane of a and b.", "The first three moduli are a polycrystal's, as Hill's means of Reuss's and Voigt's bounds, and they give the sound speeds and the Debye temperature. The hydrostatic bulk modulus is a single crystal's, in the limit of zero pressure. The minimum conductivity is Cahill's estimate of what vibrations alone would carry in the same solid fully disordered, at high temperature, and isn't the crystal's.", "An elastically stable crystal can still have unstable vibrations.", "With 4f held in the core, any softening from those electrons' order or their response to a strain is left out. In our tests on 19 such crystals of trivalent lanthanides, eight of them elements, the bulk modulus was typically 4% from the measured one.", "The values leave out spin–orbit coupling.", "The remaining notes are on the crystal's structure and ground state.", "A real form can lie above another if it is made at high pressure or temperature. DFT can also misrank two forms, as r²SCAN puts rutile above anatase, and hcp Co above bcc.", "Pr is calculated as trivalent, with its 4f electrons held in the core, so their moment and levels are left out. Its PAW file is pslibrary's, regenerated with an added f projector that was set by agreement with VASP.", "Pr's filled 4f level can really lie above the anions' bands, and narrow the gap greatly.", "The gap in r²SCAN is usually too narrow, unless a real 4f level lies inside it.", "The ground state's values with spin–orbit coupling are our DFT code's without it, plus the changes that VASP finds in r²SCAN, since our DFT code can't add it with our PAW files that hold 4f electrons in the core."], "caution": "The crystal's structure or ground state is in some doubt; see the notes after the results.", "values": {"bulk_modulus_GPa": 137, "shear_modulus_GPa": 78.9, "young_modulus_GPa": 199, "poisson_ratio": 0.26, "elastically_stable": true, "elastic_constants_GPa": {"C11": 275, "C12": 97.0, "C13": 123, "C22": 189, "C23": 51.0, "C33": 277, "C44": 68.9, "C55": 103, "C66": 75.4}, "density_g_per_cm3": 7.36, "hydrostatic_bulk_modulus_GPa": 132, "bulk_modulus_bounds_GPa": [132, 143], "shear_modulus_bounds_GPa": [77.0, 80.8], "universal_anisotropy_index": 0.33, "bulk_over_shear_modulus": 1.74, "young_moduli_along_x_y_z_GPa": [190, 154, 222], "linear_compressibilities_along_x_y_z_per_TPa": [1.15, 4.07, 2.35], "longitudinal_sound_speed_km_per_s": 5.74, "transverse_sound_speed_km_per_s": 3.28, "mean_sound_speed_km_per_s": 3.64, "debye_temperature_K": 443, "minimum_lattice_thermal_conductivity_W_per_m_K": 1.1}, "structure": {"cell": {"a": 11.088, "b": 7.55, "c": 7.718}, "sites": [["Pr", "4a", 0, 0, 0], ["Pr", "8g", 0.2256, 0.2989, 0.25], ["Ta", "4b", 0, 0.5, 0], ["O", "4c", 0, 0.4327, 0.25], ["O", "8g", 0.1308, 0.0241, 0.25], ["O", "16h", 0.1251, 0.3148, 0.535]], "relaxed_in": "r²SCAN", "starting_structure": "a calculated one from the Materials Project"}, "ground_state": {"method": "r²SCAN", "program": "our DFT code", "energy_above_hull_meV_per_atom": 6, "magnetic_order_without_4f_moments": "none"}, "notes_on_the_results": {"notes": ["The remaining notes are on the crystal's structure and ground state.", "The crystal lies 6 meV per atom above another structure of this formula, one built by analogy with a form of Nd₃TaO₇, in space group Pnma."]}, "run_times": {"this_property": ["Our DFT code, r²SCAN relaxation in a fixed cell for the elastic constants, 7 runs (22 atoms, 60 k-points): from 10 s (2 steps) to 22 s (5 steps) on 16 vCPUs (AMD EPYC), summing to 2.0 min."]}}